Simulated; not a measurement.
{"formula": "PbTe3", "space_group": "P4/nmm", "property": "surface energy and work function", "of": {"face": "(1 0 0)", "termination": "PbTe3, with PbTe3 at 2.25 Å beneath it as cut"}, "method": {"name": "r²SCAN+rVV10 on a slab", "program": "dft", "known_error": "In our r²SCAN tests, work functions were 0.2 eV too low on average and up to 0.7 (37 faces of 16 crystals), and five elements' mean surface energies within 21% of measurement; compounds' are untested."}, "notes": ["The surface stress is rough: in our test on one face of a metal, it went from 0.8 to 1.9 N/m with the mesh and the thickness.", "The cut breaks 6.8 Pb–Te (3.18 Å) and 6.8 Te–Te (3.18 Å) bonds per nm², for the two new faces together.", "The slab is bare and stoichiometric. A learned potential (PET-OMat) chose its cut and starting positions, from which r²SCAN+rVV10 relaxed it, with its middle held. A reconstruction may have been missed, and no other thickness was tried.", "The values leave out spin–orbit coupling."], "caution": "Some of these results are doubtful; see the notes after them.", "values": {"surface_energy_J_per_m2": 0.38, "work_function_eV": 4.61, "tensile_surface_stress_averaged_over_directions_N_per_m": -0.1, "outer_atoms_move_out_from_slab_middle_A": {"Pb": 0.03, "Te": {"least": -0.34, "greatest": 0.18}}}, "structure": {"origin_choice": 2, "cell": {"a": 4.495, "c": 13.013}, "sites": [["Pb", "2c", 0.25, 0.25, 0.1258], ["Te", "2c", 0.25, 0.25, 0.3747], ["Te", "2c", 0.25, 0.25, 0.6282], ["Te", "2c", 0.25, 0.25, 0.885]], "relaxed_in": "r²SCAN+rVV10", "starting_structure": "a calculated one from the Alexandria database", "slab": {"atoms": 24, "thickness_A": 13.5, "surface_cell": {"a": 4.49, "b": 13.01, "gamma": 90.0}}}, "ground_state": {"method": "r²SCAN+rVV10", "program": "dft", "energy_above_hull_meV_per_atom": 90, "magnetic_order": "none"}, "notes_on_the_results": {"notes": ["Relaxed in a learned potential, the crystal itself gains a little by distorting, which may have lowered this surface energy by up to 0.03 J/m².", "The atoms of so soft a crystal can stay where the learned potential left them, with forces under the limit, so the outer atoms' moves are unsure.", "The remaining notes are on the crystal's structure and ground state.", "The crystal's relaxation began in space group P2_1/m with 8 atoms in the primitive cell, and ended within 0.03 Å of the higher symmetry of space group P4/nmm.", "Another structure of this formula, one from Alexandria in space group P4/mmm, lies 27 meV per atom below the crystal."]}, "run_times": {"this_property": ["The learned potential PET-OMat, first guess at the structure, which DFT may not use (8 atoms): 10 s on 4 vCPUs (AMD EPYC).", "The learned potential PET-OMat, screening and relaxations of candidate slabs, 3 runs (at most 112 atoms): from 28 s (1 face) to 4.2 min (14 faces) on 16 vCPUs, summing to 5.2 min.", "r²SCAN+rVV10 relaxation in a fixed cell, 3 runs (cell with vacuum): from 15 s (8 atoms, 81 k-points, 6 steps) to 72 s (24 atoms, 27 k-points, 7 steps) on 16 vCPUs, summing to 2.3 min.", "r²SCAN+rVV10 single point, 6 runs: from 26 s (8 atoms, 945 k-points) to 70 s (32 atoms, 45 k-points, cell with vacuum) on 16 vCPUs, summing to 3.8 min.", "Together these used 3.1 vCPU-hours.", "These runs were for 3 cuts of its faces together."]}}